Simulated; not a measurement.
{"property": "core-level binding energies and their shifts (XPS)", "surface": "bare NiAl(110)", "species": "AcOH (acetic acid), adsorbed whole. 1 of its O is bonded to 1 Al of the surface.", "structure_from": "r²SCAN+rVV10 in our DFT code relaxed it, after a search with a learned potential. It's the lowest structure found in which the adsorbate stays whole, but the search also met a lower product of a reaction. In that functional it lies at -0.96 eV from the clean slab and the free adsorbate.", "series": ["Core levels after adsorption of the carboxylic acids, RCOOH, on bare NiAl(110), changing the group R", "Core levels after adsorption of AcOH on bare silicides and aluminides, changing the compound"], "slab": "The slab was cut from the bulk crystal, with 4 atomic layers. The lowest 2 are held at the bulk's places. Here its cell has 32 Ni, 32 Al, 2 C, 2 O and 4 H in all, on 0.92 nm², which makes 1.08 of the added species per nm².", "definition": "A binding energy is the energy that takes one electron out of that atom's core shell, with the other electrons relaxed and the nuclei held, as in the main line of an X-ray photoelectron spectrum (XPS). It counts from the Fermi level. For a shift from a gas, the clean face's work function is added. A shift is this line less the other, so that a positive one is a higher binding energy. Its initial-state part is the change in the depth of the shell's Kohn–Sham level without a hole, and its final-state part is the rest, which is negative where the hole is better screened. Satellites, multiplets and vibrations are left out.", "method": "Plane-wave PAW DFT in VASP 6.6.1, in r²SCAN, RPBE and PBEsol, all on that one structure, with a cutoff of 450 eV, real-space projectors, Gaussian smearing of 0.15 eV, a Γ-centred 3×3 mesh, and the Coulomb kernel cut off across the vacuum. The PAW files are Ni, Al_GW, C, O and H. Each energy is the difference of two self-consistent total energies, with and without the hole (ΔSCF). The hole is spherical and has no spin, and the rest of the core is frozen. The runs have no spin. The electron goes to the Fermi level. Our own classical correction, for a charge and its mirror image with the calculated dipole, takes out the repulsion of the hole's periodic images. Charges are Bader's, from critic2, and count the hole's own. They're only a rough guide to a shift, since a hole makes its atom's basin swell, and the border between two atoms of one element moves easily. So a species' gain of Bader electrons overstates what the hole draws from the slab, most of all where its atom is bonded to the surface. A bond here is a distance within about 0.4 Å of the sum of two covalent radii.", "scale": "The calculation gives only differences, so each functional is made to match one measured line of each element, which no shift depends on: O 1s at 539.9 eV in H2O gas (as given by Ozaki et al., 2016); C 1s at 290.84 eV in CH4 gas (as given by Wang and Chong, 2025); Al 2p3/2 at 72.7 eV from the Fermi level in aluminium (as given by Preobrajenski et al., 2021); Ni 2p3/2 at 852.8 eV from the Fermi level in NiAl (as given by Hsu et al., 1988).", "known_errors": "Our lab check was on faces of metals, clean and with atoms or small molecules. r²SCAN missed 19 measured shifts of the substrate's own top atoms by 0.07 eV on average, or 20% of their mean size (RPBE by 0.06 eV and PBEsol by 0.06 eV), and by 0.1 at most, and had the right sign in 15 of the 15 of 0.2 eV or more. It missed 34 binding energies by 0.20 eV on average, or 0.05% (RPBE by 0.26 eV and PBEsol by 0.27 eV), and by 0.7 at most. In a change of those from one species or surface to another it missed by 0.29 eV, or 23% of the changes' mean size. That met our own marks. It had no case like this one, with such a species on this sort of substrate, so these values' errors may be larger. The scale of Al is set in a metallic crystal, and carries over to other materials less well. On such scales r²SCAN's binding energies of gases were off from measurements by -0.1 to +0.1 eV for Sn, -1.2 to -0.3 eV for Ti, -1.1 to -0.3 eV for Cr, +0.3 to +0.4 eV for Fe and +0.2 to +0.9 eV for Co (at most 0.3%), and no other element was tested. A distance between such a line and another element's has that error too, and shifts between like compounds should be surer. On the molecules by which we chose the PAW files, r²SCAN's shifts differed on average from those of all-electron PySCF, whose whole core relaxes, by 0.03 eV for O (2%; 8 molecules; 0.05 eV in the final-state part alone), 0.05 eV for C (1%; 10 molecules; 0.03 eV in the final-state part alone), 0.15 eV for Al (6%; 6 molecules; 0.09 eV in the final-state part alone) and 0.08 eV for Ni (8%; 3 molecules; 0.23 eV in the final-state part alone). In tests on Al, Cu or Ru, a line moved by 0.02 eV on average and 0.07 at most with the holes twice as far apart, at the same coverage (6 holes, in PBEsol); by 0.01 eV on average and 0.02 at most with a finer k-mesh (6 holes, in PBEsol); by 0.04 eV on average and 0.14 at most with a cutoff of 600 eV and exact projectors (6 holes, in r²SCAN). At the top of a tall species the holes' distance moved one by 0.11 eV. No thicker slab of a metal was tested. No shift of a surface species from a free molecule was checked against measurements, and such a one also has the error of the face's vacuum level. The lines are for this coverage, and include the field of the species in the other cells. In three PBEsol tests outside metals, a quarter of the coverage moved a line by 0.14 to 0.37 eV, or 14 to 27% of the species' change to the vacuum level. A line also depends on its structure: bonds 0.02 Å shorter moved one molecule's Hf 4f by 0.22 eV.", "substrate": {"about": "Its own lines are of a hole in a supercell of 128 atoms of the bulk crystal, at the slab's calculated lattice. The scales' crystals have lattices of their own, so even a pure metal's line can differ a little from the one that sets its scale.", "binding_energy_eV": {"Ni 2p3/2": {"r²SCAN": 852.87, "RPBE": 852.87, "PBEsol": 852.87}, "Al 2p3/2": {"r²SCAN": 72.42, "RPBE": 72.48, "PBEsol": 72.46}}, "clean_face's_work_function_eV": {"r²SCAN": 4.83, "RPBE": 4.62, "PBEsol": 4.81}, "work_function_with_the_species_in_r²SCAN_eV": 3.61}, "lines": [{"line": "O 1s", "atom": "O1", "which_is": "O in AcOH, bonded to C, and to Al of the surface", "atoms_like_it_with_itself": 1, "bond_lengths_ang": {"C": [1.24], "surface Al": [1.93]}, "height_over_the_clean_face's_outermost_heavy_atom_ang": 2.1, "binding_energy_eV": {"r²SCAN": 532.77, "RPBE": 532.61, "PBEsol": 532.74}, "shifts": [{"from": "free AcOH's O bonded to C", "eV": {"r²SCAN": -0.59, "RPBE": -0.87, "PBEsol": -0.71}, "initial-state_part_in_r²SCAN_eV": 2.38, "final-state_part_in_r²SCAN_eV": -2.97}], "in_r²SCAN": {"bader_charge_without_and_with_the_hole_e": [-1.36, -0.82], "species'_gain_of_bader_electrons_with_the_hole": 0.61, "correction_for_the_hole's_images_already_included_eV": -0.01}}, {"line": "C 1s", "atom": "C2", "which_is": "C in AcOH, bonded to 2 O and C", "atoms_like_it_with_itself": 1, "bond_lengths_ang": {"O": [1.24, 1.3], "C": [1.49]}, "height_over_the_clean_face's_outermost_heavy_atom_ang": 3.1, "binding_energy_eV": {"r²SCAN": 287.86, "RPBE": 287.6, "PBEsol": 287.75}, "shifts": [{"from": "free AcOH's C bonded to 2 O and C", "eV": {"r²SCAN": -2.58, "RPBE": -2.75, "PBEsol": -2.6}, "initial-state_part_in_r²SCAN_eV": 2.1, "final-state_part_in_r²SCAN_eV": -4.68}], "in_r²SCAN": {"bader_charge_without_and_with_the_hole_e": [1.6, 0.34], "species'_gain_of_bader_electrons_with_the_hole": 1.04, "correction_for_the_hole's_images_already_included_eV": 0.0}}, {"line": "O 1s", "atom": "O3", "which_is": "O in AcOH, bonded to H and C", "atoms_like_it_with_itself": 1, "bond_lengths_ang": {"H": [1.01], "C": [1.3]}, "height_over_the_clean_face's_outermost_heavy_atom_ang": 2.9, "binding_energy_eV": {"r²SCAN": 533.68, "RPBE": 533.55, "PBEsol": 533.6}, "shifts": [{"from": "free AcOH's O bonded to H and C", "eV": {"r²SCAN": -1.63, "RPBE": -1.84, "PBEsol": -1.73}, "initial-state_part_in_r²SCAN_eV": 1.61, "final-state_part_in_r²SCAN_eV": -3.24}], "in_r²SCAN": {"bader_charge_without_and_with_the_hole_e": [-1.24, -0.79], "species'_gain_of_bader_electrons_with_the_hole": 0.72, "correction_for_the_hole's_images_already_included_eV": -0.02}}, {"line": "C 1s", "atom": "C4", "which_is": "C in AcOH, bonded to 3 H and C", "atoms_like_it_with_itself": 1, "bond_lengths_ang": {"H": [1.09, 1.09, 1.09], "C": [1.49]}, "height_over_the_clean_face's_outermost_heavy_atom_ang": 4.5, "doubt": "With a hole in every cell the work function is under 2 eV, so the species probably draws too many electrons. In one such test, putting the holes twice as far apart cut those by 30%, and the line by 0.11 eV. The hole draws much of an electron from the slab, although it lies over 4 Å above the surface. That state may be weak in a spectrum, whose main line would then lie higher.", "binding_energy_eV": {"r²SCAN": 286.43, "RPBE": 286.36, "PBEsol": 286.31}, "shifts": [{"from": "free AcOH's C bonded to 3 H and C", "eV": {"r²SCAN": -0.32, "RPBE": -0.52, "PBEsol": -0.44}, "initial-state_part_in_r²SCAN_eV": 1.41, "final-state_part_in_r²SCAN_eV": -1.73}], "in_r²SCAN": {"bader_charge_without_and_with_the_hole_e": [0.04, -1.09], "species'_gain_of_bader_electrons_with_the_hole": 0.63, "correction_for_the_hole's_images_already_included_eV": -0.2}}, {"line": "Al 2p3/2", "atom": "Al5", "which_is": "surface Al bonded to 6 Ni and 2 Al, and to O of the species", "atoms_like_it_with_itself": 1, "bond_lengths_ang": {"Ni": [2.51, 2.51, 2.52, 2.52, 2.7, 2.7], "Al": [2.87, 2.89], "species O": [1.93]}, "height_over_the_clean_face's_outermost_heavy_atom_ang": 0.2, "binding_energy_eV": {"r²SCAN": 72.93, "RPBE": 72.97, "PBEsol": 72.94}, "shifts": [{"from": "the substrate's own line", "eV": {"r²SCAN": 0.51, "RPBE": 0.49, "PBEsol": 0.49}, "initial-state_part_in_r²SCAN_eV": 0.57, "final-state_part_in_r²SCAN_eV": -0.06}], "in_r²SCAN": {"bader_charge_without_and_with_the_hole_e": [1.79, 0.41], "correction_for_the_hole's_images_already_included_eV": 0.0}}], "agreement_of_the_functionals": {"shifts_whose_sign_they_agree_on": 5, "shifts_whose_sign_they_disagree_on": 0, "their_mean_span": "0.18 eV, or 16% of the shifts' mean size"}, "clean_face's_top_atoms'_binding_energies_in_r²SCAN_eV": ["Al bonded to 6 Ni and 4 Al, 0.0 Å deep: 72.25", "Al bonded to 8 Ni and 6 Al, 2.1 Å deep: 72.27"], "structure": {"about": "In Å, with z along the outward normal. The atoms with lines are numbered, and the rest of the species and the slab's nearest atoms follow.", "cell_ang": [[11.43, 0.0, 0.0], [-5.715, 8.082, 0.0], [0.0, 0.0, 22.0]], "atoms": ["O1 0.00 0.00 0.00", "C2 0.44 -0.69 0.94", "O3 1.28 -1.67 0.80", "C4 -0.02 -0.43 2.33", "Al5 0.11 -0.03 -1.92", "H -0.17 0.63 2.47", "H 0.68 -0.84 3.05", "H -0.99 -0.93 2.46", "H 1.48 -1.83 -0.18", "Ni 1.54 -2.05 -2.35", "Ni 1.54 1.99 -2.35", "Ni -1.34 -2.05 -2.35", "Ni -1.34 1.99 -2.35", "Ni -1.31 -0.03 -4.22", "Ni 1.51 -0.03 -4.23", "Al 2.97 -0.03 -2.16", "Al -2.77 -0.03 -2.15", "Al 0.10 -2.05 -4.23", "Al 0.10 2.00 -4.23", "Al 0.11 -4.06 -2.14", "Al 2.95 -4.07 -2.14"]}, "run_times": ["the ground state of a slab in VASP, in PBEsol and then RPBE and then r²SCAN (72 atoms): 1,238 s on 16 vCPUs (AMD EPYC).", "a core hole of a slab in VASP, in PBEsol and then RPBE and then r²SCAN, 5 runs (72 atoms): 755 to 1,919 s each on 16 vCPUs (AMD EPYC)."]}